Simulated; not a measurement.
{"formula": "Cs2Se3", "space_group": "Cmc2_1", "property": "band gap", "method": {"name": "HSE06, without phonons or spin–orbit coupling, but for the values that name the coupling", "program": "dft", "known_error": "In our tests on 150 semiconductors to which it gave 1 to 4 eV, HSE06 missed the measured gap by 0.3 eV on average, and was up to about 1 eV too narrow in ionic ones."}, "notes": ["HSE06's band edges were sought on its k-mesh, at points where the ground state's bands lie at or near their edges, and where its own levels pointed to a narrower gap. So a place that symmetry doesn't fix is usually taken from those bands, and is only rough.", "Coordinates of k are in the reciprocal axes of the conventional cell."], "values": {"band_gap_eV": 1.65, "gap_type": "indirect", "valence_top_at": "near k = (0.66, 0, 0)", "conduction_bottom_at": "zone-boundary point k = (0, 1, 0)", "least_direct_gap_eV": 1.72, "least_direct_gap_at": "zone-boundary point k = (0, 1, 0)", "band_gap_with_spin_orbit_eV": 1.63}, "structure": {"cell": {"a": 7.907, "b": 11.497, "c": 8.147}, "sites": [["Cs", "4a", 0, 0.076, 0], ["Cs", "4a", 0, 0.4052, 0.2213], ["Se", "4a", 0, 0.2877, 0.6777], ["Se", "8b", 0.2375, 0.3328, 0.8463]], "relaxed_in": "r²SCAN+rVV10", "starting_structure": "a measured one from the Crystallography Open Database"}, "ground_state": {"method": "r²SCAN+rVV10", "program": "dft", "energy_above_hull_meV_per_atom": 0, "band_gap_eV": 1.02, "magnetic_order": "none"}, "notes_on_the_results": {"notes": ["At their nearest, the two edges' k-points lie 0.27 Å⁻¹ apart.", "The gap with spin–orbit coupling is HSE06's, less the 0.02 eV that the coupling takes from the gap in r²SCAN on this structure."]}, "run_times": {"this_property": ["HSE06 single point with band energies (10 atoms, 48 k-points, bands at 4 k-points): 50 s on 16 vCPUs (AMD EPYC).", "r²SCAN single point, 2 runs (10 atoms): 20 s (36 k-points) and 43 s (128 k-points) on 4 vCPUs.", "r²SCAN single point with band energies, 2 runs (10 atoms, 36 k-points): 11 s (bands at 11 k-points) and 25 s (bands at 46 k-points) on 4 vCPUs.", "r²SCAN+SOC single point with band energies (10 atoms, 36 k-points, with a search for the band edges over many further k-points): 69 s on 16 vCPUs (AMD EPYC).", "Together these used 38 vCPU-minutes.", "Of these, the runs added for a study of the band edges with spin–orbit coupling (methods run: r²SCAN, r²SCAN+SOC) used 25 vCPU-minutes.", "A calculation may also rest on runs that weren't added for it."]}}